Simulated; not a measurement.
{"series": "Rh(CH3C(O)CHC(CH2)O)* → Rh* + CH3C(O)CHC(CH2)O*, on the clean faces of conductors", "what_changes": "the face", "about": "These values are gathered from the members' own records, and the series may have further members that aren't given here. A pair of members is compared in the methods that have both. The methods disagree on it if two put it in opposite orders, each by more than any stated margin, and it's otherwise too close to tell if one is within that margin. Signs are counted likewise. A percentage is null where the mean size is within the margin. Agreement between methods doesn't show that they're right.", "quantities": [{"quantity": "the reaction's energy, in eV", "methods_and_checks": ["Plane-wave PAW DFT. rev-vdW-DF2 made the structures and vibrations, from starts that learned potentials proposed, and r²SCAN+rVV10, optB88-vdW and RPBE are single points on those structures. optB88-vdW is close kin to rev-vdW-DF2, so their agreement shows little, and RPBE has no dispersion, so it binds large fragments too weakly. A star marks what is adsorbed. Each fragment is alone in its cell on a clean face, where a film that grows is crowded and rough. Energies are electronic, with no zero-point energy unless they say so. Against 9 binding energies of H, O and small molecules on Ru, Rh and Ir, derived from measurements, the mean absolute error was 0.33 eV (29% of the mean size) in rev-vdW-DF2, 0.49 (43%) in r²SCAN+rVV10, 0.33 (29%) in optB88-vdW and 0.29 (25%) in RPBE. In rev-vdW-DF2, all of them were too strong. RPBE's error is mostly that of NH₃ and two alkanes, which it binds too weakly or not at all. In rev-vdW-DF2, 7 differences between them of over 0.2 eV (0.61 on average) were 25% off, and 100% had the right sign. So rev-vdW-DF2 missed our pass mark (0.2 eV and 25%, with differences under 50% off and 85% right in sign). Trends between faces are barely tested. No measured case had a halogen, a precursor or a large ligand, or was on Mo or a compound. In all 26 whole reactions that were checked against tabulated enthalpies (of metal halides, carbonyls and RuO₄), all four methods put the way from the gaseous precursor to the film too far uphill, by a mean 1.6 to 1.9 eV a molecule (47% to 57% of the mean size). Their spread doesn't show this error, and how it's shared among the steps is unknown."], "members": [{"member": "MnP-type RhSi(011)", "rev-vdW-DF2": -0.02, "r²SCAN+rVV10": 0.06, "optB88-vdW": 0.0, "RPBE": 0.26}, {"member": "Rh(100)", "rev-vdW-DF2": 0.05, "r²SCAN+rVV10": -0.01, "optB88-vdW": 0.04, "RPBE": 0.17}, {"member": "Rh(111)", "rev-vdW-DF2": 0.39, "r²SCAN+rVV10": 0.37, "optB88-vdW": 0.41, "RPBE": 0.4}, {"member": "Rh(211)", "rev-vdW-DF2": 0.36, "r²SCAN+rVV10": 0.38, "optB88-vdW": 0.37, "RPBE": 0.27}], "agreement": {"margin": 0.05, "all methods but RPBE": {"on_each_member's_sign": {"agree": 2, "disagree": 0, "too_close_to_tell": 2}, "on_each_pair's_order": {"agree": 4, "disagree": 1, "too_close_to_tell": 1}}, "all methods": {"on_each_member's_sign": {"agree": 2, "disagree": 0, "too_close_to_tell": 2}, "on_each_pair's_order": {"agree": 3, "disagree": 1, "too_close_to_tell": 2}}, "r²SCAN+rVV10 against rev-vdW-DF2": {"on_each_member's_sign": {"agree": 2, "disagree": 0, "too_close_to_tell": 2}, "on_each_pair's_order": {"agree": 4, "disagree": 1, "too_close_to_tell": 1}, "mean_difference": 0.005, "mean_absolute_difference_as_percent_of_the_mean_size": 22.0, "mean_absolute_difference_in_changes_between_members_as_percent_of_their_mean_size": 29.9}, "optB88-vdW against rev-vdW-DF2": {"on_each_member's_sign": {"agree": 2, "disagree": 0, "too_close_to_tell": 2}, "on_each_pair's_order": {"agree": 4, "disagree": 0, "too_close_to_tell": 2}, "mean_difference": 0.01, "mean_absolute_difference_as_percent_of_the_mean_size": 7.3, "mean_absolute_difference_in_changes_between_members_as_percent_of_their_mean_size": 6.5}, "RPBE against rev-vdW-DF2": {"on_each_member's_sign": {"agree": 2, "disagree": 0, "too_close_to_tell": 2}, "on_each_pair's_order": {"agree": 3, "disagree": 1, "too_close_to_tell": 2}, "mean_difference": 0.08, "mean_absolute_difference_as_percent_of_the_mean_size": 61.0, "mean_absolute_difference_in_changes_between_members_as_percent_of_their_mean_size": 79.2}}}, {"quantity": "the barrier, as the rise from the reactants to the highest of them, the top and the products, in eV", "methods_and_checks": ["Plane-wave PAW DFT. rev-vdW-DF2 made the structures and vibrations, from starts that learned potentials proposed, and r²SCAN+rVV10, optB88-vdW and RPBE are single points on those structures. optB88-vdW is close kin to rev-vdW-DF2, so their agreement shows little, and RPBE has no dispersion, so it binds large fragments too weakly. A star marks what is adsorbed. Each fragment is alone in its cell on a clean face, where a film that grows is crowded and rough. Energies are electronic, with no zero-point energy unless they say so. Against 15 barriers of small molecules on Ru, Rh, Ir and NiAl, derived from measurements (three are those of functionals that match molecular beams, one of them RPBE), the mean absolute error was 0.41 eV (46% of the mean size) in rev-vdW-DF2, 0.50 (55%) in r²SCAN+rVV10, 0.35 (39%) in optB88-vdW and 0.16 (18%) in RPBE. On average rev-vdW-DF2 put the 7 from the gas 0.56 eV (77%) too low, the 5 splittings on the surface 0.29 eV (31%) too low and the 3 recombinations 0.28 eV (22%) too high. In rev-vdW-DF2, 29 differences between them of over 0.2 eV (0.87 on average) were 58% off, and 86% had the right sign. So rev-vdW-DF2 missed our pass mark (0.2 eV and 25%, with differences under 50% off and 85% right in sign). RPBE met it. Trends between faces are barely tested. No measured case had a halogen, a precursor or a large ligand, or was on Mo or a silicide. In all 26 whole reactions that were checked against tabulated enthalpies (of metal halides, carbonyls and RuO₄), all four methods put the way from the gaseous precursor to the film too far uphill, by a mean 1.6 to 1.9 eV a molecule (47% to 57% of the mean size). Their spread doesn't show this error, and how it's shared among the steps is unknown."], "members": [{"member": "MnP-type RhSi(011)", "rev-vdW-DF2": 1.03, "r²SCAN+rVV10": 1.19, "optB88-vdW": 1.02, "RPBE": 1.06}, {"member": "Rh(100)", "note": "The Rh–C distance is already 2.84 Å in the minimum before this saddle, which is past what counts as a bond. ", "r²SCAN+rVV10": 0.92, "optB88-vdW": 0.96, "RPBE": 1.09}, {"member": "Rh(111)", "rev-vdW-DF2": 0.71, "r²SCAN+rVV10": 0.68, "optB88-vdW": 0.71, "RPBE": 0.77}, {"member": "Rh(211)", "rev-vdW-DF2": 1.07, "r²SCAN+rVV10": 1.02, "optB88-vdW": 1.06, "RPBE": 1.01}]}]}